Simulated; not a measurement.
{"formula": "C8H16Au2N8Zn", "space_group": "C2/m", "property": "Mössbauer parameters", "of": {"nucleus": "197Au"}, "method": {"name": "r²SCAN+rVV10", "program": "dft", "known_error": "Those of linear gold(I) were 11 to 38% too small, and those of square-planar gold(III) up to 1.9 mm/s off, most of all where the measured one is near zero."}, "notes": ["Spin–orbit coupling is left out, which can move the gradients at and beside Au. In our tests it moved some heavy elements' by next to nothing, and Bi's in Bi₂Se₃ by over half.", "The line was fitted to shifts from −1.47 to +2.45 mm/s, so one outside that range may be further off.", "The remaining notes are on the crystal's structure and ground state.", "The gap in r²SCAN+rVV10 is typically 20 to 30% too narrow, by our tests.", "With spin–orbit coupling a gap in r²SCAN+rVV10 is usually too narrow, so it needn't be nearer the real one than the gap without."], "structure": {"cell": {"a": 10.383, "b": 13.021, "c": 6.194, "beta": 121.41}, "sites": [["Zn", "2a", 0, 0, 0], ["Au", "2b", 0, 0.5, 0], ["Au", "2d", 0, 0.5, 0.5], ["C", "4h", 0, 0.3479, 0.5], ["C", "4i", 0.2842, 0, 0.8949], ["C", "8j", 0.0847, 0.2156, 0.0929], ["N", "4h", 0, 0.2587, 0.5], ["N", "4i", 0.1615, 0, 0.8541], ["N", "8j", 0.1234, 0.1226, 0.2502], ["H", "8j", 0.0913, 0.1328, 0.3788], ["H", "8j", 0.119, 0.2859, 0.206], ["H", "8j", 0.1433, 0.2122, -0.0107], ["H", "8j", 0.2368, 0.1114, 0.3484]], "relaxed_in": "r²SCAN+rVV10", "starting_structure": "a measured one from the Crystallography Open Database"}, "values": {"sites": {"Au1": {"isomer_shift_mm_per_s": null, "quadrupole_splitting_mm_per_s": -9.06, "Vzz_1e21_V_per_m2": -84.9, "asymmetry": 0.19, "Vzz_axis": "towards a neighbouring C"}, "Au2": {"isomer_shift_mm_per_s": null, "quadrupole_splitting_mm_per_s": -9.35, "Vzz_1e21_V_per_m2": -86.8, "asymmetry": 0.31, "Vzz_axis": "along b (towards a neighbouring C)"}}}, "ground_state": {"method": "r²SCAN+rVV10", "program": "dft", "energy_above_hull_meV_per_atom": 156, "magnetic_order": "none"}, "notes_on_the_results": {"notes": ["The parameters are for atoms at rest. Velocities are for the γ ray of 77.3 keV. The splitting has the sign of eQVzz, for the ground level's tabulated quadrupole moment Q of +547 mb (Stone, IAEA, INDC(NDS)-0833, 2021). A site's number counts its element's sites in the structure's order.", "At Au1 the isomer shift comes out as +4.06 mm/s.", "At Au2 the isomer shift comes out as +4.21 mm/s.", "By Löwdin's projections in the DFT code, Au1's d orbitals hold 9.50 electrons, and dxy + dx²−y² − (dxz + dyz)/2 − dz² is +0.38, with z along the axis of Vzz; Au2's d orbitals hold 9.50 electrons, and dxy + dx²−y² − (dxz + dyz)/2 − dz² is +0.37, with z along the axis of Vzz. These counts move charge from anions to cations, so they compare only between sites with like neighbours, and to about 0.03 electron. A positive imbalance makes Vzz more positive, but uneven p orbitals, which aren't counted, often outweigh it.", "The isomer shift is against a source in Pt, from the density at the nucleus by a straight line that is fitted to the measured shifts of 12 sites. It misses those by nearly a fifth of their range, so the shift isn't given as a value.", "The remaining notes are on the crystal's structure and ground state.", "Its volume ends 7% smaller than in the measured structure from which it began. The calculation leaves out thermal and zero-point expansion."]}, "run_times": {"this_property": ["r²SCAN+rVV10 single point with electric field gradients (35 atoms, 120 k-points): 24 s on 4 vCPUs (Intel Xeon).", "r²SCAN+rVV10 single point (35 atoms, 120 k-points): 20 s on 16 vCPUs (AMD EPYC).", "Together these used 6.9 vCPU-minutes."]}}